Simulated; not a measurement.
{"formula": "Ga2Te5", "space_group": "Cmc2_1", "property": "Bader charges", "method": {"name": "r²SCAN+rVV10, with Bader's analysis of the density", "program": "our DFT code", "known_error": "In our tests on over 100 crystals, our DFT code's and VASP's mean charges of an element differed by 0.01 e in the median, and by about 0.3 e at most, in perchlorates, where our DFT code's match a calculation with all the electrons."}, "notes": ["Sites are numbered by element in the order of the structure's list, and are given only where an element's atoms differ by 0.05 e or more.", "A Bader charge is not an oxidation state: in a salt it's usually smaller, and in an alloy it also counts how the atoms share the space.", "Our own script averages the atoms' charges, and gives any maximum of the density on a bond between two like atoms of a non-metal or metalloid to those atoms.", "The values leave out spin–orbit coupling.", "The remaining notes are on the crystal's structure and ground state.", "Without spin–orbit coupling, a narrow gap in r²SCAN+rVV10 of a compound of Sb, Te, Hg or Tl can be too wide as well as too narrow."], "caution": "The crystal's structure or ground state is in some doubt; see the notes after the results.", "values": {"mean_charges_e": {"Ga": 0.69, "Te": -0.27}, "charges_of_unlike_sites_e": {"Te1": -0.47, "Te2": -0.29, "Te3": -0.26, "Te4": 0.11, "Te5": -0.47}, "mean_basin_volumes_Å3": {"Ga": 17.3, "Te": 38.4}}, "structure": {"cell": {"a": 4.163, "b": 16.073, "c": 13.551}, "sites": [["Ga", "4a", 0, 0.0042, 0], ["Ga", "4a", 0, 0.3868, 0.343], ["Te", "4a", 0, 0.014, 0.802], ["Te", "4a", 0, 0.1442, 0.5707], ["Te", "4a", 0, 0.239, 0.2692], ["Te", "4a", 0, 0.3083, 0.9193], ["Te", "4a", 0, 0.3969, 0.5416]], "relaxed_in": "r²SCAN+rVV10", "starting_structure": "a guess, made by putting other elements into another crystal's structure, and relaxing or resizing it with learned potentials"}, "ground_state": {"method": "r²SCAN+rVV10", "program": "our DFT code", "energy_above_hull_meV_per_atom": 8, "magnetic_order": "none"}, "notes_on_the_results": {"notes": ["The remaining notes are on the crystal's structure and ground state.", "The crystal lies 8 meV per atom above another structure of this formula, one from the Materials Project in space group I4/m."]}, "run_times": {"this_property": ["Our DFT code, r²SCAN+rVV10 single point with Bader charges (14 atoms, 96 k-points): 63 s on 4 vCPUs (AMD EPYC)."]}}